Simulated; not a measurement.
{"formula": "Sc4Zr3O12", "space_group": "P1", "property": "refractive index and optical absorption", "method": {"name": "r²SCAN by independent particles, moved to HSE06's gap, without excitons, local fields, phonons or spin–orbit coupling", "program": "dft", "known_error": "In our tests on 54 crystals with direct gaps over 1.2 eV, it missed the refractive index measured below the gap by 3% on average, while Abbe numbers were about a quarter too high, and absorption near the edge was often only half the measured."}, "notes": ["Coordinates of k are in the reciprocal axes of the conventional cell.", "The remaining notes are on the crystal's structure and ground state.", "The gap in r²SCAN is typically 20 to 30% too narrow, by our tests."], "structure": {"cell": {"a": 6.148, "b": 6.172, "c": 12.327, "alpha": 99.58, "beta": 99.46, "gamma": 99.53}, "sites": [["Sc", "1a", 0, 0, 0], ["Sc", "1a", -0.0036, 1.0004, 0.4964], ["Sc", "1a", 0.2786, 0.214, 0.3143], ["Sc", "1a", 0.4565, 0.7519, 0.9606], ["Sc", "1a", 0.5304, 0.2878, 0.0876], ["Sc", "1a", 0.5275, 0.2788, 0.5841], ["Sc", "1a", 0.7449, 0.9214, 0.7268], ["Sc", "1a", 0.816, 0.4629, 0.3524], ["Zr", "1a", 0.1322, 0.5998, 0.6533], ["Zr", "1a", 0.1349, 0.6007, 0.1558], ["Zr", "1a", 0.2754, 0.2128, 0.8136], ["Zr", "1a", 0.4465, 0.7428, 0.4632], ["Zr", "1a", 0.7478, 0.9195, 0.2256], ["Zr", "1a", 0.8236, 0.4719, 0.8517], ["O", "1a", 0.0364, 0.6647, 0.9961], ["O", "1a", 0.0547, 0.667, 0.4943], ["O", "1a", 0.0765, 0.9292, 0.2027], ["O", "1a", 0.08, 0.9204, 0.7092], ["O", "1a", 0.1988, 0.286, 0.1084], ["O", "1a", 0.1977, 0.2773, 0.617], ["O", "1a", 0.2158, 0.5406, 0.8192], ["O", "1a", 0.2352, 0.5471, 0.3163], ["O", "1a", 0.3167, 0.0249, 0.4445], ["O", "1a", 0.3166, 0.0271, 0.9418], ["O", "1a", 0.4545, 0.7101, 0.1262], ["O", "1a", 0.4558, 0.7009, 0.6283], ["O", "1a", 0.5606, 0.1808, 0.2462], ["O", "1a", 0.5592, 0.1841, 0.7476], ["O", "1a", 0.559, 0.4283, 0.4488], ["O", "1a", 0.5593, 0.4272, 0.9443], ["O", "1a", 0.707, 0.7851, 0.3674], ["O", "1a", 0.7129, 0.7837, 0.8648], ["O", "1a", 0.7196, 0.0301, 0.0673], ["O", "1a", 0.7156, 0.0203, 0.5669], ["O", "1a", 0.811, 0.5082, 0.6855], ["O", "1a", 0.81, 0.5276, 0.1884], ["O", "1a", 0.9563, 0.1883, 0.8686], ["O", "1a", 0.957, 0.1844, 0.3671]], "relaxed_in": "r²SCAN", "starting_structure": "a calculated one from the Materials Project"}, "values": {"refractive_index_at_long_wavelengths": 2.06, "electronic_permittivity": 4.23, "refractive_index_at_589_nm": 2.09, "refractive_index_at_589_nm_by_polarisation": {"at 59° from a": 2.07, "at 35° from c": 2.1, "at 32° from a": 2.11}, "birefringence_at_long_wavelengths": 0.032, "birefringence_at_589_nm": 0.034, "abbe_number": 40, "onset_of_direct_absorption_at_1_per_μm_eV": 5.9, "onset_above_band_gap_eV": 0.14, "onset_of_direct_absorption_at_10_per_μm_eV": 6.16, "direct_absorption_at_589_nm_per_μm": 0, "efficiency_of_an_ideal_solar_cell_0.5_μm_thick_by_direct_absorption_percent": 0.0}, "ground_state": {"method": "r²SCAN", "program": "dft", "energy_above_hull_meV_per_atom": 20, "magnetic_order": "none"}, "notes_on_the_results": {"notes": ["Every transition is moved up by 1.18 eV, which makes the least direct gap 5.78 eV, as in HSE06. The band gap in HSE06 is 5.76 eV, and without phonons nothing is absorbed between the two.", "The transition across r²SCAN's least direct gap, at the zone-boundary point k = (0.5, −0.5, 0), is forbidden or nearly so: its Kane energy 2|p|²/m is under 0.01 eV. The first transition at that point whose mean Kane energy is 1 eV or more lies 1.13 eV higher.", "The polarisations' onsets lie close together: their spread, from where one reaches 1 per μm to where all do, is 0.07 eV.", "Up to 13 eV, the mean ε₂, smoothed, has a peak of 7.6 at 9.6 eV.", "The onsets share the error of HSE06's gap. In our tests on crystals other than halides to which it gave 4 to 6 eV, HSE06 missed 14 measured band gaps by 0.4 eV on average, nearly always too narrow, and 28 edges of absorption by as much, either way."]}, "run_times": {"this_property": ["HSE06 single point with band energies (38 atoms, 18 k-points, bands at 10 k-points): 2.3 min on 16 vCPUs (AMD EPYC).", "r²SCAN single point with independent-particle optics, 2 runs (38 atoms, 40 k-points): 47 s (1 k-point for the optics, 137 empty bands) and 20 min (172 empty bands) on 16 vCPUs (AMD EPYC).", "Together these used 6.1 vCPU-hours."]}}